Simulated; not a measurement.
{"formula": "Ge2Te3", "space_group": "P-31m", "property": "pair of antisites", "of": {"defect": "Ge and Te on each other's sites", "ends_as": "another defect, in which an exchanged atom lies far from the site that it was given", "charge": 0}, "method": {"name": "r²SCAN+rVV10 supercell, relaxed in a fixed cell", "program": "dft", "known_error": "It wasn't checked against measurement; in our tests larger cells changed it by up to 0.52 eV, and may change it by more where the two atoms aren't neighbours or leave their sites."}, "notes": ["Two nearby atoms of unlike elements, from among Ge and Te, were exchanged in a supercell of 60 atoms that repeats every 12.0 Å, and all atoms were relaxed in the fixed cell.", "An element's sites are numbered in the order in which the structure lists them.", "The values leave out spin–orbit coupling."], "structure": {"cell": {"a": 6.936, "c": 7.08}, "sites": [["Ge", "2c", "1/3", "2/3", 0], ["Ge", "2e", 0, 0, 0.1705], ["Te", "6k", 0.358, 0, 0.2683]], "relaxed_in": "r²SCAN+rVV10", "starting_structure": "a calculated one from the Alexandria database"}, "values": {"energy_to_exchange_two_nearby_atoms_eV": 0.9}, "ground_state": {"method": "r²SCAN+rVV10", "program": "dft", "energy_above_hull_meV_per_atom": 19, "magnetic_order": "none"}, "notes_on_the_results": {"notes": ["The cheapest pair is Ge1–Te (2.93 Å), whose exchange takes 0.90 eV.", "The exchanged Ge ends 1.7 Å from the site that it was given, so the energy is that of what the swap turns into, and not of a plain pair of antisites. The distances that shorten by 0.4 Å or more, to under 3.6 Å, are 2 Ge–Te from 3.86 to 2.72 Å and 1 Ge–Te from 3.98 to 3.57 Å. In all, 3 Ge move by 0.7 to 1.7 Å.", "A learned potential (PET-OMat) gave DFT its first guesses, and found no other low minimum by pushing the atoms around this pair, leaving aside any in which it goes back. Also relaxed: Ge2–Te (2.58 Å), 0.18 eV higher. That comparison is only on the relaxation's coarser k-points."]}, "run_times": {"this_property": ["The learned potential PET-OMat, relaxations of a supercell with an antisite pair (60 atoms, 2 defect positions): 51 s on 16 vCPUs (Intel Xeon).", "r²SCAN+rVV10 relaxation in a fixed cell, 3 runs (60 atoms, 18 k-points): from 2.0 min (7 steps) to 2.6 min (6 steps) on 16 vCPUs (AMD EPYC), summing to 7.0 min.", "r²SCAN+rVV10 single point, 2 runs: 6 s (10 atoms, 600 k-points) and 3.2 min (60 atoms, 100 k-points) on 16 vCPUs (AMD EPYC).", "r²SCAN+rVV10 single point (10 atoms, 108 k-points): 12 s on 4 vCPUs (AMD EPYC).", "Together these used 3.0 vCPU-hours.", "Its runs, timed or not, include those on the perfect crystal."]}}